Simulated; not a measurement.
{"formula": "Ca3GaN", "space_group": "Pm-3m", "property": "optical response and colour of a metal", "method": {"name": "r²SCAN", "program": "dft", "known_error": "In our tests on 21 metals, its reflectance near 633 nm missed the measured one by 4 percentage points in the median, but by 19 to 28 in copper, TiN and AuAl₂, and in an earlier test by 38 in VN."}, "notes": ["The spectrum is that of independent particles, without local fields or spin–orbit coupling. The free electrons' damping isn't calculated, but taken as 0.1 eV. The transitions between bands are smeared by 0.1 eV, and their lifetimes, which would smooth peaks and dips, are left out.", "A reflectance is a flat surface's at normal incidence, and the colour is that of its mirror reflection in daylight. They and ε are means over polarisations. The film is free-standing and has that mean ε, and the sunlight is AM1.5G. The sphere is far smaller than the wavelength, and a value for a range is a mean over photon energy. The dip is the lowest clear local minimum from 390 to 750 nm, and its place is only rough.", "The lowest plasmon is taken as the first energy at which ε₁ rises through zero with an ε₂ under 2, or under 5 if that zero is sharp. The strongest peak of energy loss can lie far higher."], "values": {"unscreened_plasma_energy_of_free_electrons_eV": 3.65, "lowest_plasmon_eV": 7.02, "interband_onset_eV": null, "reflectance_percent": {"450 nm": 15, "550 nm": 24, "633 nm": 26, "650 nm": 26}, "permittivity_at_633_nm": {"ε1": 1.3, "ε2": 5.0}, "dip_in_reflectance": {"wavelength_nm": 460, "reflectance_percent": 15}, "interband_ε2": {"0.5 eV": 24, "0.75 eV": 10, "1 eV": 6.4, "1.25 eV": 4.8, "1.5 eV": 4.9, "2 eV": 4.7, "3 eV": 2.6, "5 eV": 3.3}, "colour_CIELAB": {"L*": 55, "a*": -1, "b*": 14, "C*": 14}, "sunlight_absorbed_by_an_opaque_piece_percent": 61, "daylight_through_a_10_nm_film_percent": 64, "absorption_of_a_small_sphere_in_water_um2_per_um3": {"400 to 700 nm": 19, "700 to 1350 nm": 20}, "mean_interband_ε2_from_800_to_2500_nm": 8.7}, "structure": {"cell": {"a": 4.852}, "sites": [["Ca", "3c", 0, 0.5, 0.5], ["Ga", "1a", 0, 0, 0], ["N", "1b", 0.5, 0.5, 0.5]], "relaxed_in": "r²SCAN", "starting_structure": "a calculated one from the Alexandria database"}, "ground_state": {"method": "r²SCAN", "program": "dft", "energy_above_hull_meV_per_atom": 49, "magnetic_order": "none"}, "notes_on_the_results": {"notes": ["The mean ε₁ first rises through zero at 1.50 eV, but with an ε₂ of 5.3 that is too damped to count as a plasmon. The lowest zero that is sharp, or has little loss, is the plasmon at 7.02 eV.", "Up to 8 eV, the mean ε₂ of the transitions between bands has local peaks of 24 at 0.5 eV, 13 at 3.9 eV and 4.7 at 5.9 eV. It is already over 1 at 0.3 eV, the lowest energy that is looked at, so no onset is given. A clear window, in which it stays under 1 just above the plasmon, is looked for only where the plasmon lies under 5 eV.", "Between 0.5 and 5 eV, a small sphere of it in water absorbs with its most prominent peak at 4.67 eV, where its cross-section for each volume is 105 μm² per μm³ and ε is −1.7 + 3.9i. The sphere's plasmon needs ε₁ near −3.5 and a small ε₂."]}, "run_times": {"this_property": ["r²SCAN single point with independent-particle optics (5 atoms, 500 k-points, 73 bands, k·p interpolation between the k-points): 19 s on 4 vCPUs (AMD EPYC)."]}}